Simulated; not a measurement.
{"formula": "C16H22N2O20P4Zn3", "space_group": "P-1", "property": "one free layer's structure and bands, and the energy to peel it off the crystal", "method": {"name": "r²SCAN+rVV10, with HSE06 for the gap that is marked so", "program": "dft", "known_error": "In our tests its exfoliation energies lay within the wide scatter of measurements for three crystals and 35% under the one measurement for a fourth, the gaps of 11 monolayers were on average a fifth narrower than tunnelling spectra give on a substrate (which itself narrows them), and the ionisation energies of three dichalcogenides were within 0.15 eV of the usual values on a substrate, so that with the narrow gaps their affinities came out 0.4 to 0.6 eV too large, while wide-gap BN's ionisation energy was 1.5 eV too small. Those tests were all without HSE06."}, "notes": ["The layers touch through hydrogen atoms and may be held by hydrogen bonds, which hold none of the crystals in our tests.", "Here k is in the reciprocal vectors of the layer's cell.", "The layer's values leave out spin–orbit coupling.", "The shortest contact between the crystal's layers is H–O.", "The layer was relaxed with about 14 Å of vacuum between its images, keeping its symmetry, and wasn't tested for distortions or unstable vibrations. Its cell is converged to about 0.3% by its stress, with any steps made between relaxations in fixed cells.", "The space group and the ground state are the bulk crystal's, as are the sizes of the errors in the later notes, though their warnings about the method hold for the layer too.", "The remaining notes are on the crystal's structure and ground state.", "The gap in r²SCAN+rVV10 is typically 20 to 30% too narrow, by our tests."], "caution": "Some of these results are doubtful; see the notes after them.", "structure": {"free_layer": {"layer_group_in_its_standard_setting": "p-1", "cell": {"a": 9.864, "b": 10.26, "gamma": 116.04}, "columns": ["element", "x", "y", "height_Å"], "atoms": [["N", 0.9763, 0.4295, -1.542], ["N", 0.0237, 0.5705, 1.542], ["H", 0.3434, 0.1428, -4.344], ["H", 0.1718, 0.8374, -3.775], ["H", 0.3349, 0.6903, -3.292], ["H", 0.2929, 0.4362, -2.749], ["H", 0.0445, 0.8246, -2.483], ["H", 0.8376, 0.9337, -2.042], ["H", 0.494, 0.9613, -1.784], ["H", 0.0532, 0.2719, -1.594], ["H", 0.9045, 0.5906, -1.488], ["H", 0.7612, 0.7877, -1.294], ["H", 0.8778, 0.3577, -1.067], ["H", 0.1222, 0.6423, 1.067], ["H", 0.2388, 0.2123, 1.294], ["H", 0.0955, 0.4094, 1.488], ["H", 0.9467, 0.7281, 1.594], ["H", 0.506, 0.0387, 1.784], ["H", 0.1624, 0.0662, 2.042], ["H", 0.9555, 0.1753, 2.483], ["H", 0.7071, 0.5638, 2.749], ["H", 0.6651, 0.3097, 3.292], ["H", 0.8282, 0.1626, 3.775], ["H", 0.6566, 0.8572, 4.344], ["Zn", 0.525, 0.249, -0.26], ["Zn", 0.0, 0.0, 0.0], ["Zn", 0.475, 0.751, 0.26], ["C", 0.2331, 0.6153, -2.792], ["C", 0.1475, 0.8145, -2.711], ["C", 0.2105, 0.4754, -2.496], ["C", 0.1254, 0.6632, -2.429], ["C", 0.2811, 0.9331, -1.956], ["C", 0.0793, 0.3824, -1.861], ["C", 0.9955, 0.5653, -1.799], ["C", 0.5715, 0.5416, -0.429], ["C", 0.4285, 0.4584, 0.429], ["C", 0.0045, 0.4347, 1.799], ["C", 0.9207, 0.6176, 1.861], ["C", 0.7189, 0.0669, 1.956], ["C", 0.8746, 0.3368, 2.429], ["C", 0.7895, 0.5246, 2.496], ["C", 0.8525, 0.1855, 2.711], ["C", 0.7669, 0.3846, 2.792], ["P", 0.2766, 0.1088, -2.291], ["P", 0.2652, 0.9061, -0.121], ["P", 0.7348, 0.0939, 0.121], ["P", 0.7234, 0.8911, 2.291], ["O", 0.249, 0.111, -3.872], ["O", 0.4167, 0.9366, -2.483], ["O", 0.4317, 0.2298, -2.018], ["O", 0.1441, 0.1136, -1.6], ["O", 0.8606, 0.8636, -1.576], ["O", 0.591, 0.666, -0.825], ["O", 0.6545, 0.4818, -0.662], ["O", 0.6144, 0.9553, -0.504], ["O", 0.8952, 0.1267, -0.257], ["O", 0.7104, 0.2288, -0.214], ["O", 0.2896, 0.7712, 0.214], ["O", 0.1048, 0.8733, 0.257], ["O", 0.3856, 0.0447, 0.504], ["O", 0.3455, 0.5182, 0.662], ["O", 0.409, 0.334, 0.825], ["O", 0.1394, 0.1364, 1.576], ["O", 0.8559, 0.8864, 1.6], ["O", 0.5683, 0.7702, 2.018], ["O", 0.5833, 0.0634, 2.483], ["O", 0.751, 0.889, 3.872]], "relaxed_in": "r²SCAN+rVV10"}, "bulk_crystal": {"cell": {"a": 8.847, "b": 8.827, "c": 9.863, "alpha": 101.36, "beta": 109.01, "gamma": 109.37}, "sites": [["N", "2i", 0.4509, 0.6765, 0.0027], ["H", "2i", 0.0153, 0.6609, 0.072], ["H", "2i", 0.0467, 0.5349, 0.6328], ["H", "2i", 0.0873, 0.8101, 0.8552], ["H", "2i", 0.0993, 0.8531, 0.515], ["H", "2i", 0.1143, 0.2956, 0.223], ["H", "2i", 0.1277, 0.5958, 0.2171], ["H", "2i", 0.2999, 0.5056, 0.0743], ["H", "2i", 0.3378, 0.7582, 0.6779], ["H", "2i", 0.4003, 0.156, 0.0733], ["H", "2i", 0.4402, 0.2829, 0.8947], ["H", "2i", 0.4859, 0.881, 0.3869], ["Zn", "1a", 0, 0, 0], ["Zn", "2i", 0.2589, 0.2418, 0.5279], ["C", "2i", 0.0233, 0.6386, 0.1786], ["C", "2i", 0.0834, 0.8096, 0.3029], ["C", "2i", 0.1482, 0.4975, 0.8465], ["C", "2i", 0.1634, 0.5739, 0.737], ["C", "2i", 0.2974, 0.5539, 0.9811], ["C", "2i", 0.3243, 0.699, 0.7623], ["C", "2i", 0.4264, 0.4865, 0.4235], ["C", "2i", 0.4692, 0.7494, 0.8985], ["P", "2i", 0.086, 0.1053, 0.7357], ["P", "2i", 0.2823, 0.9676, 0.3015], ["O", "2i", 0.0028, 0.0777, 0.3779], ["O", "2i", 0.0131, 0.2348, 0.1217], ["O", "2i", 0.129, 0.7835, 0.4462], ["O", "2i", 0.1501, 0.1172, 0.9012], ["O", "2i", 0.2305, 0.0255, 0.1676], ["O", "2i", 0.2432, 0.2212, 0.7135], ["O", "2i", 0.2696, 0.3954, 0.4017], ["O", "2i", 0.379, 0.1098, 0.4576], ["O", "2i", 0.4041, 0.8765, 0.2862], ["O", "2i", 0.4706, 0.5541, 0.3354]], "relaxed_in": "r²SCAN+rVV10", "starting_structure": "a measured one from the Crystallography Open Database"}}, "values": {"exfoliation_energy_meV_per_Å2": 23.5, "exfoliation_energy_meV_per_atom": 32, "layer_band_gap_eV": 3.1, "layer_gap_is_direct": null, "layer_least_direct_gap_eV": 3.11, "layer_least_direct_gap_at": "k = (0, 0.5)", "layer_band_gap_hse06_eV": 4.24, "layer_ionisation_energy_eV": 5.93, "layer_electron_affinity_eV": 2.83, "layer_magnetic_order": "none", "layer_thickness_between_outermost_nuclei_Å": 8.69, "layer_strain_when_freed_percent": {"least": -0.3, "greatest": 1.5}, "layer_spacing_in_the_crystal_Å": 7.18, "shortest_contact_between_layers_Å": 1.57}, "ground_state": {"method": "r²SCAN+rVV10", "program": "dft", "energy_above_hull_meV_per_atom": 178, "magnetic_order": "none"}, "notes_on_the_results": {"notes": ["The layer's gap comes out indirect, with its valence top at k = (0, 0.5) and its conduction bottom at Γ, but by under 0.1 eV, too little for the method to settle.", "In HSE06, by the DFT code, at the same positions and without spin–orbit coupling, the layer's gap is 4.24 eV, direct or nearly so. The crystal's gap in HSE06 is 4.31 eV."]}, "run_times": {"this_property": ["r²SCAN+rVV10 single point, 18 runs (67 atoms): from 15 s to 23 s (both of those: 36 k-points) on 16 vCPUs (AMD EPYC), summing to 5.5 min.", "r²SCAN+rVV10 relaxation in a fixed cell, 10 runs (67 atoms): from 41 s (9 k-points, cell with vacuum, 8 steps) to 82 s (9 k-points, cell with vacuum, 14 steps) on 16 vCPUs (AMD EPYC), summing to 9.3 min.", "r²SCAN+rVV10 single point with band energies, 2 runs (67 atoms, 9 k-points, cell with vacuum): 65 s (bands at 30 k-points) and 75 s (bands at 35 k-points) on 16 vCPUs (AMD EPYC).", "HSE06 single point with band energies (67 atoms, 4 k-points, bands at 2 k-points, cell with vacuum): 43 s on 32 vCPUs (AMD EPYC).", "HSE06 single point (67 atoms, 12 k-points): 19 s on 32 vCPUs (AMD EPYC).", "Together these used 5.1 vCPU-hours."]}}